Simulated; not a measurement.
{"material": "amorphous Ge₄₂As₂₈Se₃₀", "nominal_atomic_percent": {"As": 28.0, "Ge": 42.0, "Se": 30.0}, "how_its_cells_were_made": "A learned potential (a NEP) cooled 6 melts of about 100 atoms (starting temperature 1200 K) at 0.7 K/ps, under 0.3 GPa, and another, PET-MAD, annealed them. VASP, in r²SCAN+rVV10 without spin, then relaxed each glass's atoms and volume at 0 K. The melts were cooled under a load, which was chosen to bring six trial glasses near their measured densities. So fast a quench leaves more disorder than a real glass has, and the composition may really crystallise or unmix.", "cell": "Number 4 of 6. One cell's values scatter about the glass's.", "atoms_in_the_cell": {"As": 28, "Ge": 42, "Se": 30}, "structure": {"method": "A learned potential's quench, last relaxed in r²SCAN+rVV10 by our DFT code.", "cubic_cell_side_angstrom": 13.703, "positions_angstrom": {"As": [[0.59, 8.69, 2.57], [6.96, 10.93, 4.1], [9.33, 5.95, 9.69], [0.51, 6.47, 6.46], [1.78, 6.34, 13.21], [0.16, 2.89, 0.94], [2.43, 11.26, 4.44], [4.58, 7.79, 13.13], [6.91, 8.36, 13.58], [5.42, 11.57, 2.2], [4.45, 4.39, 13.41], [11.32, 5.75, 6.26], [3.39, 9.92, 13.18], [11.73, 12.95, 13.37], [12.19, 0.03, 3.27], [7.67, 0.66, 4.89], [4.18, 8.16, 3.17], [5.9, 5.9, 9.57], [8.34, 9.06, 3.27], [13.47, 1.87, 4.37], [9.37, 12.92, 2.62], [7.58, 7.7, 9.99], [11.3, 2.11, 5.68], [0.59, 3.99, 6.88], [11.89, 3.67, 7.51], [7.82, 6.05, 13.44], [13.33, 12.39, 1.54], [3.78, 10.51, 6.32]], "Ge": [[0.43, 0.54, 9.35], [13.36, 5.27, 0.41], [9.8, 11.64, 0.49], [12.34, 12.29, 5.2], [7.19, 2.98, 5.63], [8.66, 13.31, 6.87], [13.65, 5.07, 4.38], [1.25, 2.96, 9.05], [2.66, 3.02, 1.69], [6.33, 4.97, 11.82], [3.95, 13.07, 3.62], [12.95, 6.6, 2.5], [3.19, 2.85, 11.95], [7.17, 13.21, 1.62], [7.59, 8.96, 7.83], [0.95, 12.52, 5.96], [9.44, 7.04, 4.78], [4.37, 7.44, 10.71], [2.05, 9.82, 10.95], [5.36, 9.27, 4.95], [8.21, 4.83, 4.16], [12.42, 10.55, 8.16], [10.88, 7.17, 8.19], [9.79, 6.41, 12.07], [7.27, 11.45, 7.83], [5.74, 2.32, 13.39], [6.45, 7.76, 2.24], [12.39, 10.2, 2.26], [10.17, 9.26, 1.34], [8.13, 1.12, 8.76], [1.43, 8.69, 0.29], [9.04, 3.25, 0.83], [0.83, 2.38, 12.35], [2.42, 8.89, 7.83], [11.69, 0.02, 9.16], [12.59, 7.82, 11.74], [11.07, 13.62, 6.8], [5.28, 0.39, 5.44], [6.37, 0.1, 10.39], [9.99, 0.77, 0.71], [5.06, 12.44, 7.28], [4.28, 5.91, 4.47]], "Se": [[6.55, 7.55, 6.19], [12.82, 8.23, 9.24], [11.49, 11.55, 10.12], [6.7, 1.9, 1.83], [4.77, 2.7, 5.74], [13.6, 9.92, 12.57], [8.13, 3.35, 7.77], [9.91, 3.49, 3.07], [11.68, 10.11, 4.58], [13.4, 3.66, 10.72], [10.09, 1.41, 10.2], [4.42, 9.4, 9.38], [6.41, 5.33, 2.55], [11.25, 4.67, 13.02], [10.33, 8.72, 12.38], [4.16, 0.72, 12.68], [9.92, 9.17, 7.29], [2.33, 0.63, 2.44], [7.32, 2.8, 11.63], [3.0, 6.71, 6.78], [4.22, 13.39, 9.22], [2.22, 5.07, 3.16], [7.5, 11.6, 10.15], [8.16, 13.17, 13.05], [1.42, 1.12, 6.02], [0.94, 0.06, 11.67], [1.12, 12.01, 8.35], [10.55, 6.91, 2.28], [3.52, 3.35, 9.66], [1.91, 7.05, 10.84]]}}, "density": {"method": "The volume that VASP's r²SCAN+rVV10 gave after the learned potential's quench.", "known_error": "It was about 4% under the measured density in 32 chalcogenide glasses and films.", "g_per_cm3": 4.85}, "thermal_conductivity": {"method": "Calculated by the harmonic theory of Allen and Feldman, in r²SCAN+rVV10 without spin, by our plane-wave PAW DFT code. That relaxed the cell's atoms again at its volume, to 0.003 eV/Å, and found its force constants by perturbation theory, at 300 eV and Γ. They were interpolated to 4×4×4 wavevectors. The long-ranged forces of the Born charges are left out in this cell, where the filled and empty levels at that k-point, which may be a defect's, lie within 0.5 eV, and the levels there are smeared by 0.05 eV. A mode's diffusivity sums its couplings to the others by the heat flux, and we gave that sum's delta function a Gaussian's standard deviation of 0.46 meV, which is four spacings of the lower half of the modes. The modes have Bose–Einstein statistics, and the structure is frozen at every temperature. Anharmonicity, the long free paths of sound waves, any electrons' heat and a film's interfaces are left out.", "known_error": "It usually reads low, and it failed its check on changes. For about 35 chalcogenide glasses and films at room temperature, it gave a median of about 0.75 of the measured value, and 0.6 to 1.15 for eight in ten. Most bulk selenides read about 0.7, as did Ge₂Sb₂Te₅, the best-measured film, while one laboratory's films and two Te-rich glasses mostly read high. It followed the changes among bulk Ge–Ga–Se glasses, but among like tellurides it did worse than assuming none. Other temperatures are unchecked, and many such glasses soften or crystallise below 600 K.", "at_300_k_w_per_m_k": 0.206, "along_x_y_and_z_at_300_k_w_per_m_k": [0.229, 0.195, 0.194], "by_temperature_w_per_m_k": {"100 K": 0.181, "150 K": 0.195, "200 K": 0.201, "250 K": 0.204, "300 K": 0.206, "400 K": 0.208, "500 K": 0.209, "600 K": 0.209}}, "run_times": ["r²SCAN+rVV10 relaxation, perturbation theory and Allen–Feldman sums in our DFT code (100 atoms): 896 s on 16 vCPUs (Intel Xeon)."]}